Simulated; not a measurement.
{"formula": "Na4FeIn3O8", "space_group": "R-3m", "property": "refractive index and optical absorption", "method": {"name": "r²SCAN+U by independent particles, moved to HSE06's gap, without excitons, local fields, phonons or spin–orbit coupling", "program": "dft", "known_error": "We have no test on magnets, and in our tests on 54 other crystals with direct gaps over 1.2 eV, it missed the refractive index measured below the gap by 3% on average."}, "notes": ["In a magnet one shift for all transitions is crude, and those within an ion's own shell, which colour many such crystals, are missing.", "Spin–orbit coupling, which is left out, may change the gap and this spectrum.", "The onsets share the error of HSE06's gap. In our tests on 44 magnetic insulators of 3d metals, HSE06 missed the measured gap, mostly an edge of absorption, by 0.7 eV on average, and was usually too wide.", "The remaining notes are on the crystal's structure and ground state.", "In our tests on oxides, the gap in r²SCAN with a U missed measured ones by 0.5 eV on average, and was about as often too wide as too narrow.", "r²SCAN+U can choose the wrong magnetic order, or give one to a crystal that really has none."], "caution": "Some of these results are doubtful; see the notes after them.", "structure": {"cell": {"a": 6.385, "c": 16.244}, "sites": [["Na", "3a", 0, 0, 0], ["Na", "9e", 0.5, 0, 0], ["Fe", "3b", 0, 0, 0.5], ["In", "9d", 0.5, 0, 0.5], ["O", "6c", 0, 0, 0.2384], ["O", "18h", 0.1599, 0.8401, 0.5699]], "relaxed_in": "r²SCAN+U (U = 2.5 eV on Fe)", "starting_structure": "a calculated one from the Alexandria database"}, "values": {"refractive_index_at_long_wavelengths": 1.89, "electronic_permittivity": 3.58, "refractive_index_at_589_nm": 1.94, "refractive_index_at_589_nm_by_polarisation": {"across c": 1.98, "along c": 1.86}, "birefringence_at_long_wavelengths": 0.104, "birefringence_at_589_nm": 0.118, "abbe_number": 24, "onset_of_direct_absorption_at_1_per_μm_eV": 4.1, "onset_above_band_gap_eV": 0.6, "onset_of_direct_absorption_at_10_per_μm_eV": 4.32, "direct_absorption_at_589_nm_per_μm": 0, "efficiency_of_an_ideal_solar_cell_0.5_μm_thick_by_direct_absorption_percent": 0.1}, "ground_state": {"method": "r²SCAN+U", "program": "dft", "energy_above_hull_meV_per_atom": 19, "magnetic_order": "antiferromagnetic"}, "notes_on_the_results": {"notes": ["Every transition is moved up by 0.96 eV, which makes the least direct gap 3.50 eV, as in HSE06. That is also its band gap. The calculated cell, of 32 atoms, is nearly 8 copies of a smaller one, whose bands it folds together, so the least direct gap here may be an indirect gap of that smaller cell.", "The transition across r²SCAN+U's least direct gap is forbidden or nearly so: its Kane energy 2|p|²/m is under 0.01 eV. The first transition at that point whose mean Kane energy is 1 eV or more lies 0.94 eV higher.", "Direct absorption that is under 1 per μm, but can still matter in a thick piece, begins at the least direct gap of 3.50 eV.", "Some polarisation reaches 1 per μm at 4.07 eV, and at 4.20 eV all of them do, a spread of 0.13 eV. By axis, it is first reached at 4.09 eV across c and 4.19 eV along c.", "Up to 11 eV, the mean ε₂, smoothed by 0.1 eV, has peaks of 2.1 at 4.7 eV, 3.0 at 5.6 eV and 3.5 at 9.8 eV.", "The order of its spins splits polarisations that the given structure makes alike, so the spread of the onsets is unsure, and the birefringence may owe something to that order."]}, "run_times": {"this_property": ["HSE06 single point with band energies (32 atoms, 24 k-points, bands at 6 k-points, spin-polarised): 2.8 min on 16 vCPUs (Intel Xeon).", "r²SCAN+U single point with independent-particle optics (32 atoms, 108 k-points, 236 bands, k·p interpolation between the k-points, spin-polarised): 63 s on 16 vCPUs (AMD EPYC).", "r²SCAN+U single point with independent-particle optics (32 atoms, 108 k-points, 1 k-point for the optics, 58 empty bands, spin-polarised): 56 s on 16 vCPUs (Intel Xeon).", "Together these used 77 vCPU-minutes."]}}